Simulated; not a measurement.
{"film": "amorphous In–Zn oxide (In:Zn = 5:1)", "defect": "one added H", "series": "Added H atoms in amorphous In–Zn oxide (In:Zn = 5:1), from site to site", "method": "Plane-wave PAW DFT in our DFT code, at the one k-point (¼, ¼, ¼) and at the film's own fixed lattice. r²SCAN found the structures, with the middle of a smooth cutoff at 330 eV in the searches and then at 540 eV. HSE06, DD-PBE0 and HISS are single points at those structures, at 510 eV. DD-PBE0 has 1/ε∞ = 0.244 of exact exchange, by the film's calculated ε∞, and HISS is a double range-separated hybrid. An even number of electrons was relaxed without spin, and then tested for a lower magnetic state in r²SCAN, but in the hybrids only at saddles with a narrow gap. \"HSE06, relaxed\" is no single point, but has each structure converged again in HSE06. At each charge DFT relaxed starting structures about the site, and for a full shell that stayed there a learned potential proposed more. The lowest form at the site was taken, which needn't be the lowest in the cell. Where hops were searched, it then settled, step by step, into any lower minimum that it reaches with its electrons kept, either over less than 0.2 eV or, if that minimum is no hop away, by a way no higher than its lowest hop. Values are for the settled form unless they say otherwise. H was searched throughout one sphere, of radius 3.5 Å about an O, so its forms lie at different places. At +1 it's a hydroxyl. At −1 it was searched as H⁻ on metal, and separately as a hydroxyl beside two electrons that metals trap within 4.2 Å of the H, and a level takes the lower of those in each method unless it says otherwise. That second search mostly began by drawing two metals together as the O between them made way. It had no learned potential, hops or settling, so how fast its form arises is unknown, and charge 0 wasn't started from it. A formation energy has the Fermi level at the conduction edge, counts O from ½O₂ and H from ½H₂ at rest, and has Kumagai and Oba's correction for a charge's images. A level (q/q′) is the Fermi level at which those charges tie. Levels are counted from the same method's conduction edge in the perfect cell, with its atoms at rest, so a negative one is in the gap and a positive one in the band. That edge is at Γ, from a 2×2×2 mesh. Electrons that spread over more than a quarter of the atoms are the band's, and give no value. Atoms' shares and charges, lengths and harmonic wavenumbers are r²SCAN's. A free energy adds the ideal gas and three modes for each atom that comes or goes, and no other change in the film's vibrations or edges. To see whether the glass itself had relaxed, each full shell's form was undone, with any missing O put back in the best of up to 25 holes. A form one hop away wasn't, and may include such a gain. It's the end of one of the lowest few hops, and others may end lower. In, Ga and Zn count as bonded to O within 2.65, 2.35 and 2.5 Å, and to H within 2.45, 2.2 and 2.25. A bond to O is broken or made if it passes that by 0.15 Å on both sides. Coordinates are in Å from the O, the vacant site, the H or the middle of two H.", "film's_making": "The film is modelled by 7 cubic, periodic and stoichiometric cells of 174 atoms, with no surface and no hydrogen of their own. A learned potential cooled each from a melt, at 30 K/ps from 1,900 to 700 K, at no pressure. Most compositions were cooled more slowly, but those like this one then tend to crystallise. 1 more of this film's cells was dropped for beginning to crystallise. r²SCAN relaxed the cells to zero pressure, though a cube keeps a shear stress of about 1 GPa, and aged them: it put a vacancy (neutral, and +2) or a proton at each O, or a hydride beside each metal atom, relaxed, undid that and relaxed again, and kept any form that was over 0.04 eV lower with no O–O or metal–metal bond. A wider search can still find lower ones. A sputtered or ALD film isn't made so, and its structure may differ.", "known_errors": "At 34 sites r²SCAN's search was repeated with twice the effort and another seed. Of their 60 forms, 49 kept their energy within 0.05 eV. Seven came out lower, by up to 0.4 eV (about 30% of r²SCAN's gap), and four higher, by up to 0.75. Forms in five compositions were relaxed again in cells eight times as large, in r²SCAN at the lower cutoff and with no new search. Some bare vacancies then gave their electrons to the band, and fell by 0.4 to 1.5 eV (30% of r²SCAN's gap or more), so the small cell can hold forms that a film wouldn't. They were all three neutral ones whose filled level lay within 0.3 eV of the conduction edge, three of 13 from there to 0.7, and seven of nine at +1 within 0.6, but none of 13 deeper forms. With electrons kept at the defect, 39 levels moved by 0.05 eV (root mean square; 4% of that gap), and 81 formation energies by 0.06, but 20 others, in which more than five atoms move over 0.5 Å, by 0.18 (15%). At the same structures, 16 r²SCAN levels differed in VASP by 0.04 eV, and 40 formation energies by 0.07 (root mean squares; 3 and 5% of the gap). From each method's conduction edge, 29 levels lay on average 0.57 eV higher in r²SCAN than in the RPA with G₀W₀'s edge, and 0.40 higher in HSE06 (19 and 14% of G₀W₀'s gap). DD-PBE0's and HISS's differed from the RPA's by 2 and 5% of it (root mean squares), though their gaps are 17% wider. Those tests were made before the hydroxyl was searched at −1. With about twice the starts its energy stayed within 0.05 eV at 17 of 24 sites, fell at six, by up to 0.3 eV (about 25% of r²SCAN's gap), and rose at one, by 0.4. A site then also starts from the whole cell's other minima, which lowered about one in eight, by a median of 0.3 eV and up to 1.2. Others may be missed by as much. In cells eight times as large, 20 forms with two electrons trapped beside one H were relaxed again too. Five of the nine whose filled level lay over r²SCAN's conduction edge or within 0.3 eV of it gave them to the band, but none of 11 deeper ones. With their electrons kept, their levels moved by 0.05 eV (root mean square; 3% of r²SCAN's gap). With the hydroxyl, 13 r²SCAN levels differed in VASP by 0.02 eV (2% of the gap), and 11 lay on average 0.57 eV over the RPA's, HSE06's 0.36 over, DD-PBE0's 0.04 under and HISS's 0.06 over (19, 12, 1 and 2% of G₀W₀'s gap). The correction for images puts its whole charge at the H, which by a model of two point charges lowers its level by about 0.02 eV.", "lab_check": "We found no measured thermodynamic level or formation energy of this defect in an amorphous film, so those and their trends with composition are unchecked. r²SCAN and HSE06 make H a shallow donor in crystalline ZnO, In₂O₃ and β-Ga₂O₃, as H or muonium is observed to be, while DD-PBE0 and HISS put its (+1/−1) level 0.3 eV under β-Ga₂O₃'s conduction edge. In dense amorphous InGaZnO₄ each method makes the lowest H⁺ stabler than the lowest H⁻ up to the conduction edge, in all eight cells, and in HSE06 no neutral atom was stable at any of 58 sites, as measured carriers and muons imply. A hydroxyl beside two trapped electrons, which was searched after that check, is stabler than the cell's lowest H⁺ at the edge in one of them in DD-PBE0 and HISS, and in none in r²SCAN or HSE06. With no bar set, H⁻'s filled level there (at the 50 or so sites where it stood out from the valence band) was on average 27% shallower in HSE06 than a measured state that grows with H but may be OH's, and 3 to 6% deeper in HISS and DD-PBE0. Five of hydrogen's harmonic wavenumbers in crystalline ZnO and In₂O₃ were 5.3% from measured ones in r²SCAN (root mean square, with the stretches' anharmonicity taken out), which just misses our bar of 5%. HSE06's gap of amorphous InGaZnO₄ is 21% under measured ones, and DD-PBE0's and HISS's are 8 to 9% over.", "cell": {"atoms": "In60 Zn12 O102", "side_Å": 13.25, "film's_density_g/cm³": 6.63}, "site": "cell 4, site 76, an O that was chosen at random, apart from its cell's others", "cell's_gap_eV": {"r²SCAN": 0.75, "HSE06": 1.75, "DD-PBE0": 2.38, "HISS": 2.64, "HSE06, relaxed": 1.83}, "calculated_static_permittivity_in_the_correction": 15.4, "charges": [{"charge": "+1", "starting_structures": "54, of which 11 went to another place or bonding", "hydrogen_is": "a hydroxyl", "hydrogen": [{"nearest_O_Å": 0.981, "next_O_Å": 1.88, "between_those_O_Å": 2.73, "nearest_O's_metals": "In at 2.16 Å (6 O), In at 2.25 Å (5 O)", "Bader_charge_e": 0.58}], "from_the_chosen_site_Å": 3.93, "film's_change": {"furthest_move": "O by 0.82 Å", "move_over_0.5_Å": "1 O", "bonds_broken": "1 In–O"}, "atoms_within_3.5_Å_xyz": "H 0.00 0.00 0.00; O 0.47 -0.74 -0.44; O -1.68 0.84 0.12; In 0.70 -2.18 1.15; In -1.76 0.19 -1.88; In 1.77 0.39 -1.88; O 2.17 1.62 -0.28; In -2.48 -0.93 0.97; O -0.02 0.96 -2.67; O -0.93 -1.29 2.35; O 1.81 -0.74 2.32; In 2.76 1.01 1.64; In 0.12 0.19 3.44; In -1.83 2.73 1.05", "H's_wavenumbers_cm⁻¹": [3434, 1094, 799], "formation_energy_eV": {"r²SCAN": -1.59, "HSE06": -1.57, "DD-PBE0": -1.29, "HISS": -1.3, "HSE06, relaxed": -1.52}, "of_which_the_images'_correction_in_r²SCAN_eV": 0.1, "to_add_for_a_free_energy_eV": {"for its H, against 0.05 bar of H₂": {"100 °C": 0.45, "250 °C": 0.57}}}, {"charge": "0", "searched_without": "any start from the hydroxyl beside trapped electrons, which with one electron may be a form too, and the lowest", "starting_structures": "2, of which 2 gave electrons to the conduction band", "no_form": "r²SCAN found none here, and the hybrids weren't tried."}, {"charge": "−1", "searched_as": "H⁻ on metal", "starting_structures": "45, of which 6 went to another place or bonding and 19 gave electrons to the conduction band", "hydrogen_is": "H on metal", "hydrogen": [{"nearest_O_Å": 2.382, "its_metals": "In at 1.81 Å (5 O), In at 2.13 Å (5 O)", "Bader_charge_e": -0.45}], "from_the_chosen_site_Å": 2.83, "film's_change": {"furthest_move": "O by 1.35 Å", "move_over_0.5_Å": "1 O", "bonds_broken": "1 In–O"}, "atoms_within_3.5_Å_xyz": "H 0.00 0.00 0.00; In 1.43 -0.77 -0.81; In -0.60 0.79 1.89; O -1.46 -1.08 1.53; O 1.18 1.02 -2.02; O -2.22 1.48 0.61; In -2.75 -0.49 -0.14; O 0.90 2.40 1.18; O 1.44 -2.50 0.41; O 2.93 0.14 0.37; O -1.90 -0.09 -2.30; In -0.63 -2.88 0.81; O 1.29 -0.11 2.77; In 1.31 2.76 -0.82; O 0.43 -2.45 -2.20; In -0.69 1.48 -2.92; O -2.14 -2.54 -0.83", "H's_wavenumbers_cm⁻¹": [1574, 755, 558], "highest_filled_Kohn–Sham_level_with_over_8%_on_H,_where_near_or_over_the_valence_edge_eV": {"r²SCAN": -0.52, "HSE06": -1.32, "DD-PBE0": -1.95, "HISS": -2.12, "HSE06, relaxed": -1.37}, "formation_energy_eV": {"r²SCAN": 2.28, "HSE06": 2.14, "DD-PBE0": 1.86, "HISS": 1.73, "HSE06, relaxed": 2.09}, "of_which_the_images'_correction_in_r²SCAN_eV": 0.09, "a_lower_form_one_hop_away": {"hop": "H moves among the metals", "barrier_in_r²SCAN_eV": 0.47, "formation_energy_eV": {"r²SCAN": 2.2, "HSE06": 2.04, "DD-PBE0": 1.75, "HISS": 1.63, "HSE06, relaxed": 1.98}}, "to_add_for_a_free_energy_eV": {"for its H, against 0.05 bar of H₂": {"100 °C": 0.29, "250 °C": 0.41}}}, {"charge": "−1", "searched_as": "a hydroxyl beside two trapped electrons", "starting_structures": "98, of which 78 gave electrons to the conduction band, 2 went to another place or bonding and 3 trapped their charge elsewhere in the film", "hydrogen_is": "a hydroxyl", "hydrogen": [{"nearest_O_Å": 0.994, "next_O_Å": 1.79, "between_those_O_Å": 2.78, "nearest_O's_metals": "Zn at 2.07 Å (4 O), In at 2.14 Å (5 O)", "Bader_charge_e": 0.61}], "trapped_electrons": {"of_the_highest_filled_level": "In with 4 O has 18% (and gains 0.53 e), In with 4 O has 14% (and gains 0.40 e)", "closest_of_those_metals": "In–In at 2.85 Å, against 3.37 in the perfect film"}, "from_the_chosen_site_Å": 2.03, "film's_change": {"furthest_move": "O by 1.20 Å", "move_over_0.5_Å": "1 O", "bonds_broken": "1 In–O", "bonds_made": "1 In–O"}, "atoms_within_3.5_Å_xyz": "H 0.00 0.00 0.00; O 0.35 0.78 -0.51; O -0.72 -1.25 1.05; Zn 0.67 2.27 0.88; In 1.57 -0.08 -2.05; O 1.96 -1.66 -0.69; O 0.55 1.20 2.38; In -2.40 1.53 -0.25; In 0.93 -2.48 1.17; O -2.68 -0.50 -1.08; In -1.01 -0.03 2.81; O -0.75 -2.52 -1.61; In -2.37 -2.24 0.04; O -0.16 0.46 -3.32; In -1.49 -1.04 -2.88; O -2.78 0.97 1.78; In -0.73 2.50 -2.34", "H's_wavenumbers_cm⁻¹": [3147, 1127, 846], "trapped_electrons'_Kohn–Sham_level_eV": {"r²SCAN": 0.1, "HSE06": -0.31, "DD-PBE0": -0.9, "HISS": -0.7, "HSE06, relaxed": -0.58}, "formation_energy_eV": {"r²SCAN": 0.88, "HSE06": 0.73, "DD-PBE0": 0.45, "HISS": 0.53, "HSE06, relaxed": 0.69}, "of_which_the_images'_correction_in_r²SCAN_eV": 0.06, "to_add_for_a_free_energy_eV": {"for its H, against 0.05 bar of H₂": {"100 °C": 0.43}}, "relaxed_at_+1,_in_r²SCAN_at_the_lower_cutoff": {"over_the_form_given_at_+1_eV": 0.85, "film's_furthest_atom_from_its_first_place_Å": 0.43}}], "level_(+1/−1)_from_the_conduction_edge_eV": {"r²SCAN": 1.23, "HSE06": 1.15, "DD-PBE0": 0.87, "HISS": 0.91, "HSE06, relaxed": 1.1}, "that_level_with_each_form_at_−1_eV": {"searched as H⁻ on metal": {"r²SCAN": 1.94, "HSE06": 1.86, "DD-PBE0": 1.57, "HISS": 1.51, "HSE06, relaxed": 1.8}, "searched as a hydroxyl beside two trapped electrons": {"r²SCAN": 1.23, "HSE06": 1.15, "DD-PBE0": 0.87, "HISS": 0.91, "HSE06, relaxed": 1.1}}, "that_level_with_the_lower_forms_one_hop_away_eV": {"r²SCAN": 1.23, "HSE06": 1.15, "DD-PBE0": 0.87, "HISS": 0.91, "HSE06, relaxed": 1.1}, "stable_charge_at_the_conduction_edge,_before_any_hop": {"r²SCAN": "+1", "HSE06": "+1", "DD-PBE0": "+1", "HISS": "+1", "HSE06, relaxed": "+1"}, "those_methods_agree_on_it": true, "notes": ["At charge +1, it settled outside the places or the bonding that were searched, and the values are for where it went.", "In the second form at −1, in r²SCAN, the highest filled level lies over the conduction edge or within 0.3 eV of it, so in a larger cell the band may take its electrons."], "note_on_the_runs": "A run of rough relaxations has up to four, with the time of all and the steps of the longest.", "run_times": ["rough r²SCAN relaxations of a search, in our DFT code, 31 runs (174 to 175 atoms): 56 to 640 s each on 8 vCPUs (AMD EPYC).", "relaxations with a learned potential, and not DFT, 2 runs (175 atoms): 7 to 8 s each on one shared H100.", "r²SCAN relaxation and single point, in our DFT code, 3 runs (175 atoms): 181 to 833 s each on 8 vCPUs (AMD EPYC, Intel Xeon).", "single points in HSE06, DD-PBE0, HISS, with the search for lower states, in our DFT code, 3 runs (174 to 175 atoms): 39 to 54 s each on one H200.", "HSE06 relaxation and single point, in our DFT code, 3 runs (174 to 175 atoms): 23 to 30 s each on one H200.", "r²SCAN force constants by finite differences, in our DFT code, 3 runs (175 atoms): 304 to 1,121 s each on 8 vCPUs (AMD EPYC, Intel Xeon).", "the molecule H₂ in each method, in our DFT code (2 atoms): 63 s on one H200.", "rough r²SCAN relaxations of a search, in our DFT code, 27 runs (174 to 175 atoms): 143 to 2,532 s each on 4 vCPUs (AMD EPYC, Intel Xeon).", "single points in HSE06, DD-PBE0, HISS, with the search for lower states, in our DFT code (175 atoms): 42 s on one H100.", "HSE06 relaxation and single point, in our DFT code (175 atoms): 25 s on one H100.", "rough r²SCAN relaxations of a search, in our DFT code (174 atoms): 12 s on one H200.", "r²SCAN relaxation and single point, in our DFT code (174 atoms): 16 s on one H200.", "single points in r²SCAN, HSE06, DD-PBE0, HISS, with the search for lower states, in our DFT code (174 atoms): 130 s on one H200.", "single points in HSE06, with the search for lower states, in our DFT code (174 atoms): 44 s on one H200."]}